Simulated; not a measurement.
{"material": "amorphous SiO₂/largely crystalline HfO₂ with an oxide layer of 75% Ac and 25% Pm", "family": "dipole layers between amorphous silica and largely crystalline hafnia", "design": {"dopant": "Ac", "codopant": "Pm", "share": 25}, "added_cations_1e14_per_cm2": {"Ac": 5.44, "Pm": 1.81}, "method": "Learned potentials made this structure. NEP89 quenched the two films, and PET-MAD relaxed them, and then, with every mass set to 25 u, melted the middle of the stack at 5000 K, held it at 3200 K for 4.5 ps, cooled it to 1400 K in 9 ps and then to 100 K, and relaxed it. r²SCAN in our DFT code at 500 eV (PAW, Γ point, dipole correction) then relaxed it for up to 12 steps, towards 0.12 eV/Å. Atoms tagged 0 stayed where the potentials put them, and those tagged 2 moved as one body. The undoped stacks' and crystalline oxides' values were calculated beforehand in our DFT code, with the same PAW files. A threshold shift is the vacuum step of a blank, which is the same stack with a layer of HfO₂, less this stack's. The learned potential is poor for open 4f shells, so it melted La in place of Pm, and only the DFT relaxation tells the two apart. There Pm is trivalent, with its 4f electrons held in the core, so their levels are left out of the gap.", "check_against_measurements": "This method missed its check: for six elements, differences between mean shifts were 0.32 V off, where 0.25 was allowed and predicting no change gives 0.44. That supports a large change's direction, and not its size. The other quantities are unchecked. No measured shift was compared for Ac. No measured shift was compared for Pm.", "limits": "There is no silicon channel, gate metal or fixed charge, and the layer was put at the interface by hand. The potentials have no explicit long-range electrostatics. PET-MAD's energies favour large dipoles more than r²SCAN's do, so it probably exaggerates differences between layers. The slab's free faces can set its gap. The melt's height is fixed by an assumed volume for each oxide, which the added thickness mostly repeats.", "note": "This is one small glass. Its step scatters from glass to glass by 0.6 to 1.2 V, depending on the layer, so only the mean of many is a prediction. A state's shares are as our DFT code divides it among the atoms, and another division would give other shares.", "caution": "Some of these results are doubtful; see the notes after them.", "zero_of_the_shifts": "The blank only adds HfO₂ to HfO₂, which should shift nothing, yet its vacuum step lies 0.26 ± 0.05 V from that of the stack with no layer, for an unknown cause. So the zero of these shifts is unsure by about that much, and those from the blank were mostly more negative than the measured ones.", "threshold_shift_of_all_cells_V": {"mean": -0.536, "standard_error": 0.059, "cells": 127, "mean_from_the_stack_with_no_layer": -0.267}, "r2SCAN": {"vacuum_step_hafnia_less_silica_eV": -1.539, "slab_gap_eV": 3.586, "highest_filled_state_shares": {"O": 0.91, "Si": 0.03, "Hf": 0.0, "Ac": 0.05, "Pm": 0.0}, "lowest_empty_state_shares": {"O": 0.43, "Si": 0.01, "Hf": 0.54, "Ac": 0.01, "Pm": 0.01}, "threshold_shift_V": -0.389, "largest_force_left_eV_per_angstrom": 0.345, "dopants": {"Ac": {"effective_coordination_number": 5.76, "oxygen_bond_angstrom": 2.554, "share_of_its_oxygens_on_Si": 0.48, "share_of_its_oxygens_on_Hf": 0.55}, "Pm": {"effective_coordination_number": 5.54, "oxygen_bond_angstrom": 2.372, "share_of_its_oxygens_on_Si": 0.46, "share_of_its_oxygens_on_Hf": 0.46}}, "Si_O_Si_bridges": 40, "oxygens_on_one_Si": 16, "O_O_bonds": 0}, "structure_from_the_learned_potentials": {"cell_angstrom": [10.5, 10.5, 30.0], "elements": "O O O O Si O O Si Si Si O O Si O O O O Si Si O O O O O Si Si O Si O O O O O Si Si Si O Si Si Si Si O O O O O O Si O O O O O O O O O O Si Si Si O O Si O O Si O O O Si O O O O O Hf O O Hf O O O O Hf O O O O O O O Hf O Hf O Hf O O Hf O O Hf Hf Hf Hf O Hf Hf O O Hf O O Hf O O O O O O Hf Hf O Hf O O O O O Hf Hf Hf O O Hf O Hf O O Hf O O O O O O O Ac Ac O Ac O Ac O O Ac O O O O Pm Pm Ac", "tags": "10110100000110001001000101100101011111111000110110010101111011101001000121111222212212211111221112221112111221121212212121112112121222221221122211111111111111111111", "positions_angstrom": [[2.661, 6.648, 10.35], [8.428, 9.501, 7.548], [1.57, 2.45, 9.447], [0.284, 4.905, 13.155], [6.46, 1.243, 6.072], [6.42, 9.239, 12.196], [7.334, 5.438, 5.789], [0.918, 10.482, 6.586], [5.293, 10.36, 8.317], [8.407, 6.592, 6.247], [3.147, 2.494, 6.155], [7.295, 2.501, 13.461], [5.999, 8.869, 10.649], [2.041, 4.934, 6.125], [6.105, 4.55, 8.039], [6.341, 0.931, 7.664], [5.317, 10.162, 9.922], [0.314, 2.493, 8.399], [7.405, 8.448, 8.244], [9.554, 10.348, 14.52], [0.814, 1.424, 7.308], [8.409, 8.034, 5.417], [5.873, 8.886, 7.855], [4.944, 5.239, 10.247], [0.693, 5.272, 6.993], [2.592, 10.398, 11.74], [5.259, 3.651, 12.623], [3.574, 0.929, 6.2], [9.287, 2.164, 8.792], [4.447, 2.706, 9.842], [3.861, 0.274, 7.676], [2.433, 9.645, 10.304], [2.281, 0.068, 5.688], [1.01, 9.45, 9.43], [10.487, 6.271, 14.159], [9.929, 4.762, 11.71], [3.977, 6.171, 12.676], [1.168, 6.515, 9.782], [8.7, 2.216, 10.43], [5.41, 10.36, 12.88], [9.035, 10.278, 16.082], [7.872, 6.982, 7.739], [10.147, 10.115, 5.638], [5.003, 0.852, 5.402], [5.538, 1.176, 12.008], [0.463, 7.979, 9.965], [0.218, 3.897, 7.658], [6.35, 2.551, 12.087], [2.615, 4.005, 11.257], [9.927, 5.966, 6.222], [1.153, 6.205, 8.22], [4.994, 7.662, 10.764], [7.592, 0.254, 5.412], [5.728, 0.089, 14.419], [3.555, 4.084, 8.166], [7.192, 2.969, 10.737], [8.56, 5.555, 11.924], [2.718, 6.266, 18.552], [2.861, 2.68, 10.391], [6.264, 4.364, 6.407], [4.072, 6.35, 11.051], [0.018, 10.452, 10.116], [0.282, 5.446, 10.538], [4.898, 4.13, 9.079], [10.332, 0.473, 16.829], [6.743, 2.852, 5.957], [3.355, 4.049, 6.54], [8.435, 0.851, 11.205], [0.94, 9.397, 7.79], [4.732, 4.597, 5.852], [8.635, 9.6, 5.939], [7.42, 8.513, 9.895], [4.55, 9.571, 22.783], [8.583, 0.325, 20.375], [9.701, 2.715, 18.521], [3.519, 4.543, 15.872], [9.583, 4.538, 19.227], [7.319, 0.825, 24.542], [2.022, 9.57, 22.576], [0.779, 2.572, 24.165], [7.319, 7.828, 24.554], [6.001, 7.933, 19.754], [7.319, 4.32, 24.549], [4.876, 4.326, 24.591], [6.562, 1.834, 15.246], [4.876, 7.82, 24.594], [4.555, 2.574, 22.778], [3.566, 1.322, 20.825], [5.924, 0.637, 20.012], [5.961, 4.476, 20.671], [0.855, 4.308, 20.226], [8.233, 7.852, 20.992], [6.024, 2.572, 24.171], [9.798, 9.571, 22.786], [9.989, 0.751, 19.046], [8.021, 5.784, 18.714], [5.301, 2.627, 20.615], [4.877, 0.824, 24.594], [7.27, 6.08, 22.593], [6.023, 9.571, 24.174], [5.37, 5.949, 17.805], [3.337, 4.117, 20.926], [1.054, 0.274, 14.765], [0.774, 6.072, 24.167], [1.993, 2.555, 20.396], [1.551, 9.126, 20.454], [6.668, 3.903, 15.87], [3.436, 7.822, 23.062], [6.019, 6.073, 24.174], [0.045, 5.499, 17.752], [3.872, 9.768, 12.645], [8.683, 7.824, 23.076], [4.904, 2.908, 18.697], [7.269, 9.573, 22.589], [7.13, 6.059, 20.494], [4.553, 6.074, 22.774], [10.132, 4.326, 24.596], [1.674, 2.13, 14.871], [2.072, 7.825, 24.54], [3.256, 7.691, 20.903], [9.799, 6.076, 22.781], [5.05, 4.1, 17.036], [7.071, 9.535, 20.571], [7.738, 0.715, 16.374], [3.439, 4.323, 23.059], [9.067, 5.998, 14.969], [0.109, 9.372, 18.991], [2.026, 2.574, 22.576], [4.572, 8.556, 17.038], [2.073, 4.319, 24.534], [4.309, 7.535, 18.676], [3.441, 0.822, 23.06], [8.687, 4.324, 23.074], [10.132, 0.824, 24.594], [9.802, 2.576, 22.782], [0.778, 9.57, 24.166], [0.714, 7.321, 20.3], [8.69, 0.823, 23.071], [2.072, 0.82, 24.53], [8.617, 4.642, 20.969], [2.112, 5.941, 20.462], [2.023, 6.078, 22.581], [10.13, 7.82, 24.598], [7.275, 2.578, 22.588], [2.853, 1.483, 11.538], [10.459, 7.628, 13.332], [2.78, 9.162, 18.887], [8.871, 8.761, 16.626], [6.917, 5.277, 13.485], [0.767, 7.768, 17.352], [4.851, 2.038, 16.202], [9.429, 9.349, 11.89], [1.3, 6.225, 15.188], [4.06, 0.596, 18.006], [5.983, 6.917, 14.906], [9.737, 3.205, 11.265], [1.345, 3.764, 16.696], [0.879, 0.81, 20.474], [2.095, 9.407, 15.682], [2.173, 2.236, 18.405], [1.351, 10.251, 12.803], [2.969, 3.896, 13.378], [7.458, 6.834, 16.66], [3.778, 7.701, 14.772]]}, "structure_after_r2SCAN": {"cell_angstrom": [10.5, 10.5, 30.0], "elements": "O O O O Si O O Si Si Si O O Si O O O O Si Si O O O O O Si Si O Si O O O O O Si Si Si O Si Si Si Si O O O O O O Si O O O O O O O O O O Si Si Si O O Si O O Si O O O Si O O O O O Hf O O Hf O O O O Hf O O O O O O O Hf O Hf O Hf O O Hf O O Hf Hf Hf Hf O Hf Hf O O Hf O O Hf O O O O O O Hf Hf O Hf O O O O O Hf Hf Hf O O Hf O Hf O O Hf O O O O O O O Ac Ac O Ac O Ac O O Ac O O O O Pm Pm Ac", "tags": "10110100000110001001000101100101011111111000110110010101111011101001000121111222212212211111221112221112111221121212212121112112121222221221122211111111111111111111", "positions_angstrom": [[2.708, 6.777, 10.234], [8.428, 9.501, 7.548], [1.559, 2.486, 9.455], [-0.185, 5.072, 13.219], [6.46, 1.243, 6.072], [6.426, 9.338, 12.179], [7.334, 5.438, 5.789], [0.918, 10.482, 6.586], [5.293, 10.36, 8.317], [8.407, 6.592, 6.247], [3.147, 2.494, 6.155], [7.59, 2.672, 13.194], [5.962, 8.866, 10.674], [2.041, 4.934, 6.125], [6.105, 4.55, 8.039], [6.341, 0.931, 7.664], [5.256, 10.118, 9.913], [0.314, 2.493, 8.399], [7.405, 8.448, 8.244], [9.315, 10.55, 14.2], [0.814, 1.424, 7.308], [8.409, 8.034, 5.417], [5.873, 8.886, 7.855], [4.96, 5.267, 10.212], [0.693, 5.272, 6.993], [2.586, 10.5, 11.676], [5.458, 3.609, 12.627], [3.574, 0.929, 6.2], [9.287, 2.164, 8.792], [4.444, 2.708, 9.812], [3.861, 0.274, 7.676], [2.433, 9.78, 10.227], [2.281, 0.068, 5.688], [0.994, 9.53, 9.417], [10.139, 6.596, 13.955], [9.783, 4.95, 11.627], [3.893, 6.054, 12.605], [1.176, 6.602, 9.77], [8.658, 2.392, 10.32], [5.419, 10.505, 12.82], [8.754, 10.747, 15.733], [7.872, 6.982, 7.739], [10.147, 10.115, 5.638], [5.003, 0.852, 5.402], [5.643, 1.257, 11.856], [0.468, 8.056, 9.936], [0.218, 3.897, 7.658], [6.561, 2.58, 11.895], [2.702, 4.09, 11.233], [9.927, 5.966, 6.222], [1.153, 6.205, 8.22], [5.051, 7.602, 10.92], [7.592, 0.254, 5.412], [5.714, 0.421, 14.321], [3.555, 4.084, 8.166], [7.153, 3.175, 10.479], [8.446, 5.829, 11.559], [2.488, 6.799, 17.922], [2.856, 2.76, 10.378], [6.264, 4.364, 6.407], [4.014, 6.309, 11.011], [-0.026, 10.559, 10.012], [0.41, 5.542, 10.647], [4.898, 4.13, 9.079], [10.179, 0.817, 16.384], [6.743, 2.852, 5.957], [3.355, 4.049, 6.54], [8.261, 1.09, 11.139], [0.94, 9.397, 7.79], [4.732, 4.597, 5.852], [8.635, 9.6, 5.939], [7.384, 8.524, 9.894], [4.405, 9.968, 22.091], [8.454, 0.894, 20.03], [9.451, 3.118, 17.788], [3.259, 5.021, 15.326], [9.316, 4.871, 18.625], [7.174, 1.222, 23.851], [1.876, 9.967, 21.885], [0.634, 2.969, 23.473], [7.173, 8.225, 23.863], [5.819, 8.246, 19.318], [7.173, 4.718, 23.857], [4.73, 4.723, 23.9], [6.474, 2.382, 14.808], [4.73, 8.217, 23.902], [4.409, 2.971, 22.086], [3.456, 1.734, 20.164], [5.898, 0.955, 19.37], [5.825, 4.731, 19.928], [0.585, 4.639, 19.709], [8.167, 8.226, 20.311], [5.879, 2.969, 23.48], [9.652, 9.968, 22.094], [9.771, 1.258, 18.58], [7.849, 6.231, 18.067], [5.242, 2.814, 19.899], [4.732, 1.221, 23.902], [7.125, 6.478, 21.902], [5.877, 9.968, 23.483], [5.08, 6.343, 17.403], [3.128, 4.63, 20.236], [0.86, 0.471, 14.504], [0.628, 6.469, 23.476], [1.917, 3.034, 19.676], [1.346, 9.621, 19.839], [6.478, 4.363, 15.478], [3.291, 8.219, 22.371], [5.873, 6.47, 23.483], [0.01, 5.824, 17.417], [3.882, 9.903, 12.565], [8.538, 8.221, 22.384], [4.796, 3.123, 17.988], [7.123, 9.97, 21.898], [6.867, 6.386, 19.821], [4.408, 6.471, 22.083], [9.986, 4.723, 23.904], [1.726, 2.218, 14.487], [1.927, 8.222, 23.849], [3.08, 8.072, 20.25], [9.654, 6.473, 22.09], [4.794, 4.525, 16.537], [7.053, 9.866, 19.898], [7.651, 1.393, 16.041], [3.294, 4.72, 22.368], [8.698, 6.641, 14.745], [-0.24, 9.866, 18.584], [1.88, 2.972, 21.885], [4.718, 9.01, 16.708], [1.927, 4.716, 23.842], [4.051, 8.032, 18.282], [3.296, 1.219, 22.368], [8.542, 4.721, 22.383], [9.987, 1.221, 23.902], [9.656, 2.973, 22.09], [0.632, 9.967, 23.475], [0.516, 7.808, 19.675], [8.544, 1.22, 22.38], [1.927, 1.217, 23.839], [8.399, 5.022, 20.348], [1.796, 6.312, 19.764], [1.878, 6.476, 21.889], [9.985, 8.217, 23.907], [7.129, 2.975, 21.896], [2.88, 1.587, 11.552], [10.381, 7.801, 12.977], [2.568, 9.655, 18.303], [8.348, 9.357, 16.456], [6.728, 5.713, 13.117], [0.25, 8.121, 16.985], [4.533, 2.639, 15.333], [9.254, 9.481, 11.725], [0.907, 6.575, 15.018], [3.747, 0.91, 16.978], [5.646, 7.252, 14.536], [9.66, 3.396, 11.152], [0.889, 4.139, 15.948], [0.767, 1.317, 19.842], [1.972, 9.706, 15.454], [2.019, 2.803, 17.7], [1.292, 10.318, 12.638], [3.319, 3.672, 13.331], [6.883, 7.557, 16.311], [3.33, 7.59, 14.554]]}, "notes_on_the_results": {"known_limit": "Where our DFT code holds a lanthanide's 4f shell in the core, it uses pslibrary's PAW files with an added f projector. That projector was set by agreement with VASP, so a repeat in VASP isn't wholly independent. "}, "run_times": ["melt and quench of 2 cells with the learned potential PET-MAD, 64 runs (164 atoms): 2,032 to 6,404 s each on 4 vCPUs (AMD EPYC, Intel Xeon).", "r²SCAN relaxation in our DFT code, 127 runs (164 atoms): 385 to 2,608 s each on 16 vCPUs (AMD EPYC, Intel Xeon).", "HSE06 single point in our DFT code, 4 runs (164 atoms): 927 to 1,540 s each on 16 vCPUs (AMD EPYC)."]}